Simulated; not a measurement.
{"formula": "Na4La3AcSe8", "space_group": "R-3m", "property": "Bader charges", "method": {"name": "r²SCAN+rVV10, with Bader's analysis of the density", "program": "our DFT code", "known_error": "In our tests on over 100 crystals, our DFT code's and VASP's mean charges of an element differed by 0.01 e in the median, and by about 0.3 e at most, in perchlorates, where our DFT code's match a calculation with all the electrons."}, "notes": ["A Bader charge is not an oxidation state: in a salt it's usually smaller, and in an alloy it also counts how the atoms share the space.", "Our own script averages the atoms' charges, and gives any maximum of the density on a bond between two like atoms of a non-metal or metalloid to those atoms.", "The values leave out spin–orbit coupling.", "The remaining notes are on the crystal's structure and ground state.", "The gap in r²SCAN+rVV10 is typically 20 to 30% too narrow, by our tests."], "values": {"mean_charges_e": {"Na": 0.86, "La": 1.85, "Ac": 1.98, "Se": -1.37}, "mean_basin_volumes_Å3": {"Na": 10.0, "La": 22.1, "Ac": 25.2, "Se": 40.6}}, "structure": {"cell": {"a": 8.773, "c": 20.553}, "sites": [["Na", "3a", 0, 0, 0], ["Na", "9e", 0.5, 0, 0], ["La", "9d", 0.5, 0, 0.5], ["Ac", "3b", 0, 0, 0.5], ["Se", "6c", 0, 0, 0.247], ["Se", "18h", 0.1633, 0.8367, 0.0851]], "relaxed_in": "r²SCAN+rVV10", "starting_structure": "a calculated one from the Alexandria database"}, "ground_state": {"method": "r²SCAN+rVV10", "program": "our DFT code", "energy_above_hull_meV_per_atom": 3, "magnetic_order": "none"}, "run_times": {"this_property": ["Our DFT code, r²SCAN+rVV10 single point with Bader charges (16 atoms, 108 k-points): 78 s on 4 vCPUs (Intel Xeon)."]}}